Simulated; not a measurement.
{"formula": "Li2BaGeTeSe3", "space_group": "Cm", "property": "refractive index and optical absorption", "method": {"name": "r²SCAN+rVV10 by independent particles, moved to HSE06's gap, without excitons, local fields, phonons or spin–orbit coupling", "program": "dft", "known_error": "In our tests on 54 crystals with direct gaps over 1.2 eV, it missed the refractive index measured below the gap by 3% on average, while Abbe numbers were about a quarter too high, and absorption near the edge was often only half the measured."}, "notes": ["If p, d or f levels of Te form a band edge, spin–orbit coupling mixes them, which can brighten a weak or forbidden transition, though not one that parity forbids, and can shrink the spread between polarisations.", "The onsets share the error of HSE06's gap. In our tests on 150 semiconductors to which it gave 1 to 4 eV, HSE06 missed the measured gap by 0.3 eV on average, and was up to about 1 eV too narrow in ionic ones.", "Coordinates of k are in the reciprocal axes of the conventional cell.", "The remaining notes are on the crystal's structure and ground state.", "The gap in r²SCAN+rVV10 is typically 20 to 30% too narrow, by our tests."], "caution": "Some of these results are doubtful; see the notes after them.", "values": {"refractive_index_at_long_wavelengths": 2.4, "electronic_permittivity": 5.75, "refractive_index_at_589_nm": 2.57, "refractive_index_at_589_nm_by_polarisation": {"at 11° from a": 2.54, "along b": 2.55, "at 50° from c": 2.64}, "birefringence_at_long_wavelengths": 0.067, "birefringence_at_589_nm": 0.097, "abbe_number": null, "onset_of_direct_absorption_at_1_per_μm_eV": 2.88, "onset_above_band_gap_eV": 1.09, "onset_of_direct_absorption_at_10_per_μm_eV": 3.38, "direct_absorption_at_589_nm_per_μm": 0.058, "efficiency_of_an_ideal_solar_cell_0.5_μm_thick_by_direct_absorption_percent": 6.5}, "structure": {"cell": {"a": 8.482, "b": 9.884, "c": 6.609, "beta": 129.01}, "sites": [["Li", "4b", 0, 0.237, 0], ["Ba", "2a", 0.4906, 0, 0.516], ["Ge", "2a", 0.9611, 0, 0.4766], ["Te", "2a", 0.3322, 0, 0.8945], ["Se", "2a", 0.9445, 0, 0.106], ["Se", "4b", 0.3076, 0.3046, 0.4892]], "relaxed_in": "r²SCAN+rVV10", "starting_structure": "a calculated one from the Open Quantum Materials Database"}, "ground_state": {"method": "r²SCAN+rVV10", "program": "dft", "energy_above_hull_meV_per_atom": 15, "magnetic_order": "none"}, "notes_on_the_results": {"notes": ["Every transition is moved up by 0.51 eV, which makes the least direct gap 1.79 eV, as in HSE06. That is also its band gap.", "The transition across r²SCAN+rVV10's least direct gap, at the zone-boundary point k = (1, 0, −0.5), is weak: its Kane energy 2|p|²/m is 0.02 eV, as a mean over polarisations. The first transition at that point whose mean Kane energy is 1 eV or more lies 2.56 eV higher.", "Direct absorption that is under 1 per μm, but can still matter in a thick piece, begins at the least direct gap of 1.79 eV.", "Some polarisation reaches 1 per μm at 2.80 eV, and at 2.94 eV all of them do, a spread of 0.14 eV. The first polarisation lies nearly perpendicular to the ab plane and the last at 6° from a, 87° apart.", "Up to 9 eV, the mean ε₂, smoothed by 0.1 eV, has peaks of 5.7 at 3.8 eV and 11 at 5.9 eV.", "Light of 589 nm lies above the direct gap, so the index there is the real part of a complex one, which we haven't tested and which can change fast with the wavelength. The mean index rises by 0.1609 from 656 to 486 nm, for an Abbe number of 9.8, which doesn't count, since the crystal absorbs at or near those wavelengths.", "Sunlight (AM1.5G) offers 19.8 mA/cm² above the band gap of 1.79 eV, of which a film 500 nm thick on a mirror, with no reflection at its front, absorbs 4.9. With only the radiative loss of a perfect absorber with that gap, a film's efficiency would be 6.5%."]}, "run_times": {"this_property": ["HSE06 single point (8 atoms, 4×4×4 k-mesh): 22 s on 16 vCPUs (Intel Xeon).", "r²SCAN+rVV10 single point with independent-particle optics (8 atoms, 72 k-points, 36-point k-mesh for the optics, 92 bands, k·p interpolation between the k-points): 96 s on 4 vCPUs (Intel Xeon).", "r²SCAN+rVV10 single point with independent-particle optics (8 atoms, 72 k-points, 1 k-point for the optics, 18 empty bands): 72 s on 4 vCPUs (Intel Xeon).", "Together these used 17 vCPU-minutes."]}}